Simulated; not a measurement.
{"formula": "CaZrSi6O15·2H2O", "space_group": "C2/m", "property": "band gap", "method": {"name": "HSE06, without phonons or spin–orbit coupling, but for the values that name the coupling", "program": "dft"}, "notes": ["Coordinates of k are in the reciprocal axes of the conventional cell."], "caution": "The crystal's structure or ground state is in some doubt; see the notes after the results.", "structure": {"cell": {"a": 14.052, "b": 14.197, "c": 7.913, "beta": 108.89}, "sites": [["Ca", "4i", 0.251, 0, 0.9629], ["Zr", "4e", 0.25, 0.25, 0], ["H", "8j", 0.0367, 0.0541, 0.7745], ["H", "8j", 0.0363, 0.4455, 0.8167], ["Si", "8j", 0.0037, 0.2552, 0.301], ["Si", "8j", 0.1671, 0.1106, 0.2819], ["Si", "8j", 0.1834, 0.386, 0.3304], ["O", "4h", 0, 0.2385, 0.5], ["O", "4i", 0.0807, 0, 0.789], ["O", "4i", 0.1416, 0, 0.2906], ["O", "4i", 0.321, 0, 0.6929], ["O", "4i", 0.4209, 0, 0.1413], ["O", "8j", 0.0609, 0.1641, 0.252], ["O", "8j", 0.0692, 0.3507, 0.2997], ["O", "8j", 0.1042, 0.2667, 0.8421], ["O", "8j", 0.2111, 0.129, 0.1217], ["O", "8j", 0.2265, 0.3496, 0.1781], ["O", "8j", 0.2469, 0.1425, 0.4711]], "relaxed_in": "r²SCAN", "starting_structure": "a calculated one from the Materials Project"}, "values": {"band_gap_eV": 6.76, "gap_type": "indirect, but nearly direct", "valence_top_at": "zone-boundary point k = (0, 1, 0)", "conduction_bottom_at": "Γ", "least_direct_gap_eV": 6.79, "least_direct_gap_at": "Γ", "band_gap_with_spin_orbit_eV": 6.75}, "ground_state": {"method": "r²SCAN", "program": "dft", "energy_above_hull_meV_per_atom": 8, "band_gap_eV": 5.59, "magnetic_order": "none"}, "notes_on_the_results": {"notes": ["The gap with spin–orbit coupling is HSE06's, less the 0.01 eV that the coupling takes from the gap in r²SCAN on this structure.", "The remaining notes are on the crystal's structure and ground state.", "The crystal's relaxation moved far from the starting structure."], "on_the_method": {"known_error": "In our tests on 19 crystals other than halides to which it gave over 6 eV, HSE06 missed the measured gap, mostly an edge of absorption, by 0.65 eV on average, and was usually too narrow."}}, "run_times": {"this_property": ["HSE06 single point with band energies (58 atoms, 12 k-points, bands at 4 k-points): 56 s on 32 vCPUs (AMD EPYC).", "r²SCAN+SOC single point with band energies (58 atoms, 12 k-points, with a search for the band edges over many further k-points): 33 s on 16 vCPUs (AMD EPYC).", "Together these used 39 vCPU-minutes.", "Of these, the runs added for a study of the band edges with spin–orbit coupling (methods run: r²SCAN+SOC) used 8.8 vCPU-minutes.", "A calculation may also rest on runs that weren't added for it."]}}